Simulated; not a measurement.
{"subject": "Diffusion of Ge in place of Co, with one Co vacancy, along the Σ11 (113)[1-10] symmetric tilt boundary of CoSi2 (fluorite)", "series": ["Vacancies, alone or with a guest, diffusing along the Σ11 (113)[1-10] symmetric tilt boundary of CoSi2 (fluorite), in which the moving element changes", "Diffusion of Ge in place of Co, with one Co vacancy, along grain boundaries of CoSi2 (fluorite), in which the boundary changes"], "method": "Plane-wave PAW r²SCAN, at a cutoff of 510 eV, with no spin–orbit coupling, zero-point energy, tunnelling or entropy. The periodic cell has 180 sites and one defect, 8.4 Å from its images. Its size is fixed, as are the atoms at its second boundary, 12.1 Å away. The perfect crystal's cell has 96 sites, and meshes that are about as dense. The perfect crystal's lowest form was also relaxed in r²SCAN in a cell of 324 sites. That changes its lowest energy by -0.10 eV in r²SCAN, and the segregation energies count from there. PBEsol and RPBE take r²SCAN's change. The perfect crystal's barriers are still the smaller cell's. A learned potential proposed the defect's forms and the hops between them, some of several atoms at once, within about 4.5 Å of the boundary. An optimiser of ours then relaxed on r²SCAN's forces the forms that might be lowest, and the forms and saddles of the lowest routes, aiming at 0.03 eV/Å, on 4 k-points and with a Gaussian smearing of 0.25 eV. Those runs had no spin. It passed by those of the host's hops that the potential, corrected by the case's DFT results, put about 0.3 eV or more under their route's top. For some lesser hop it found only a path that stays under the route's top, and no saddle. Hops in which atoms pass from site to site in a ring round the cell, or that take an antisite about half its width from the rest of the defect, were left out. Each relaxed hop was traced from end to end, in steps that move no atom by more than about 1 Å, so a short one may have no points but its ends and its top. No frequencies were calculated. Each energy is a single point on 25 k-points, with a search for lower electronic states, extrapolated from a smearing of 0.15 eV. There the program solves a few k-points and interpolates to the rest, and the search's trials take a coarser mesh. The other methods are such single points on r²SCAN's deciding structures, on 25 k-points, scaled to their own volume of CoSi2: PBEsol (390 eV, lengths × 0.9993) and RPBE (390 eV, lengths × 1.0144). Lengths, charges and moments are r²SCAN's. A route is a chain of hops that carries Ge on without end, at least partly along the named direction, and its migration barrier is its highest point over that defect's lowest form. A guest and its vacancy or extra atom travel together, within about half the cell's width, so routes on which they part are left out. Of the host's atoms only Co was sent from site to site, so forms and routes with antisites weren't sought, though any that turned up count. They could raise or lower the barrier. Each migration barrier counts from the lowest state in its own cell, so where the boundary binds the mover it can have a higher one than the crystal and still carry more.", "known_errors": "In random cases without a gap, a second search, twice as hard and on another potential, changed the easiest direction's value by 0.03 eV on average (2% of the mean value), and by over 0.1 eV in 4 of 32, and the other direction's by 0.02 eV on average (1% of the mean value), and by over 0.1 eV in 3 of 32. In tests, mostly of metals' grain boundaries, a new search in a cell of about twice the area changed the easiest direction's value by 0.15 eV on average (8% of the mean value), and by over 0.1 eV in 7 of 12, and the other direction's by 0.13 eV on average (6% of the mean value), and by over 0.1 eV in 3 of 11. One ordered boundary or interface at 0 K isn't a real one, which is more disordered and has many routes. ", "lab_check": "Too few measurements could be compared to pass or fail our migration barriers in conducting compounds. The mean error of r²SCAN was 1.56 eV for 3 loosely measured activation energies of guests in films of TiN (205% of their size, with all of ours too high). Such measurements disagree widely, and a film may have open gaps between its grains.", "clean_boundary": {"method": "r²SCAN", "crystal": "fluorite", "sigma": 11, "disorientation_deg": 50.48, "energy_J_m2": 1.024, "excess_volume_A": 0.06, "roomiest_hole_radius_A": 2.29, "roomiest_hole_radius_in_the_bulk_A": 2.3, "repeat_in_coincidence_cells": 2, "found_by": "A search of 2,272 trials on interatomic potentials, ranked by the learned PET-MAD, varied the grains' slide, the boundary's number of atoms and its repeat, at the crystal's composition. r²SCAN relaxed the lowest candidates, and this is the lowest of those that ended soundly, or the simplest that ties with it."}, "doubts": ["At the boundary a lone Co vacancy's lowest route passes through antisites in r²SCAN. Those weren't sought systematically beside the guest, so the guest's barrier may be too high, and its values don't compare with that vacancy's.", "Some of these results are doubtful; see the notes after them."], "in_the_perfect_crystal": [{"defect": "Ge in place of Co, with one Co vacancy", "searched": {"PET-MAD": {"starts": 108, "forms": 43, "paths": 358}, "r²SCAN": {"forms": 6, "paths": 5}}, "forms": [{"form": "A", "Ge": {"neighbours_A": {"Co": [2.35, 2.35], "Si": [2.54, 2.54, 2.54, 2.55, 2.84, 2.98, 2.99]}, "next_atom_beyond_those_A": 3.42, "Voronoi_volume_A3": 15.9, "from_the_nearest_Co_site_A": 1.97, "Bader_charge_e": -0.01}, "antisites": ["Ge on Si, 2.3 Å from the empty site", "Si on Co, 3.8 Å from the empty site"], "element_of_the_empty_site": "Co", "emptiest_Co_site_before_it_was_emptied": {"neighbours_A": {"Si": [2.3, 2.3, 2.3, 2.3, 2.3, 2.3, 2.3, 2.3]}, "next_atom_beyond_those_A": 3.76, "Voronoi_volume_A3": 10.6}, "nearest_atom_to_that_site_now_A": 0.05, "Ge_to_that_A": 2.49, "host_atoms_well_off_their_sites": 1, "over_the_lowest_form_eV": {"r²SCAN": 0.0}}, {"form": "B", "Ge": {"neighbours_A": {"Co": [2.42, 2.42, 2.43], "Si": [2.46, 2.5, 2.51]}, "next_atom_beyond_those_A": 2.95, "Voronoi_volume_A3": 15.5, "from_the_nearest_Co_site_A": 1.83, "Bader_charge_e": 0.03}, "antisites": ["Co on Si, 2.3 Å from the empty site", "Ge on Si, 2.3 Å from the empty site", "Si on Co, 3.8 Å from the empty site", "Si on Co, 3.8 Å from the empty site"], "element_of_the_empty_site": "Co", "emptiest_Co_site_before_it_was_emptied": {"neighbours_A": {"Si": [2.3, 2.3, 2.3, 2.3, 2.3, 2.3, 2.3, 2.3]}, "next_atom_beyond_those_A": 3.76, "Voronoi_volume_A3": 10.6}, "nearest_atom_to_that_site_now_A": 0.08, "Ge_to_that_A": 2.52, "host_atoms_well_off_their_sites": 3, "over_the_lowest_form_eV": {"r²SCAN": 1.71}}, {"form": "C", "Ge": {"neighbours_A": {"Co": [2.29, 2.29, 2.7], "Si": [2.4, 2.4, 2.7, 2.75, 2.76, 2.76, 2.76]}, "next_atom_beyond_those_A": 3.75, "Voronoi_volume_A3": 14.5, "from_the_nearest_Co_site_A": 2.29, "Bader_charge_e": 0.06}, "antisites": ["Co on Si, 2.3 Å from the empty site", "Ge on Si, 4.4 Å from the empty site", "Si on Co, 3.8 Å from the empty site", "Si on Co, 3.8 Å from the empty site"], "element_of_the_empty_site": "Co", "emptiest_Co_site_before_it_was_emptied": {"neighbours_A": {"Si": [2.3, 2.3, 2.3, 2.3, 2.3, 2.3, 2.3, 2.3]}, "next_atom_beyond_those_A": 3.76, "Voronoi_volume_A3": 10.6}, "nearest_atom_to_that_site_now_A": 0.12, "Ge_to_that_A": 2.32, "host_atoms_well_off_their_sites": 3, "over_the_lowest_form_eV": {"r²SCAN": 2.04}}, {"form": "D", "Ge": {"neighbours_A": {"Co": [2.32], "Si": [2.43, 2.45, 2.46, 2.47, 2.5, 2.53, 2.55]}, "next_atom_beyond_those_A": 3.64, "Voronoi_volume_A3": 13.0, "from_the_nearest_Co_site_A": 0.08, "Bader_charge_e": -0.66}, "antisites": ["Co on Si, 2.3 Å from the empty site", "Si on Co, 3.8 Å from the empty site"], "element_of_the_empty_site": "Co", "emptiest_Co_site_before_it_was_emptied": {"neighbours_A": {"Si": [2.3, 2.3, 2.3, 2.3, 2.3, 2.3, 2.3, 2.3]}, "next_atom_beyond_those_A": 3.76, "Voronoi_volume_A3": 10.6}, "nearest_atom_to_that_site_now_A": 0.09, "Ge_to_that_A": 3.73, "host_atoms_well_off_their_sites": 2, "over_the_lowest_form_eV": {"r²SCAN": 2.1}}], "main_hops": [{"hop": 1, "between_forms": ["A", "D"], "atoms_that_move_A": [["Co", 2.11], ["Ge", 1.9]], "Ge_at_the_top": {"neighbours_A": {"Co": [2.39], "Si": [2.42, 2.43, 2.43, 2.53, 2.56, 2.57, 2.66]}, "next_atom_beyond_those_A": 3.41, "Voronoi_volume_A3": 13.6, "Bader_charge_e": -0.65}, "top_over_its_two_ends_eV": {"r²SCAN": [2.29, 0.19]}, "top_over_the_lowest_form_eV": {"r²SCAN": 2.29}}, {"hop": 2, "between_forms": ["D", "B"], "atoms_that_move_A": [["Si", 1.81], ["Ge", 1.78]], "Ge_at_the_top": {"neighbours_A": {"Co": [2.29], "Si": [2.38, 2.4, 2.54, 2.56, 2.6, 2.69, 2.92]}, "next_atom_beyond_those_A": 3.23, "Voronoi_volume_A3": 14.5, "Bader_charge_e": -0.41}, "top_over_its_two_ends_eV": {"r²SCAN": [0.2, 0.59]}, "top_over_the_lowest_form_eV": {"r²SCAN": 2.3}}, {"hop": 3, "between_forms": ["B", "C"], "atoms_that_move_A": [["Si", 1.87], ["Si", 1.86]], "Si_at_the_top": {"neighbours_A": {"Co": [2.23], "Si": [2.31, 2.36, 2.43, 2.59, 2.69], "Ge": [2.53]}, "next_atom_beyond_those_A": 3.0, "Voronoi_volume_A3": 13.8, "Bader_charge_e": -0.12}, "top_over_its_two_ends_eV": {"r²SCAN": [0.59, 0.26]}, "top_over_the_lowest_form_eV": {"r²SCAN": 2.3}}], "lowest_route_in_any_direction": {"hops_in_a_repeat": 23, "repeat_A": 3.76, "highest_hop": 3, "migration_barrier_eV": {"r²SCAN": 2.3, "PBEsol": 2.16, "RPBE": 1.88}}}], "at_the_boundary": [{"defect": "Ge in place of Co, with one Co vacancy", "searched": {"PET-MAD": {"starts": 651, "forms": 417, "paths": 529}, "r²SCAN": {"forms": 38, "paths": 15, "further_tops_looked_at": 3}}, "forms": [{"form": "A", "Ge": {"height_A": 0.03, "neighbours_A": {"Co": [2.34, 2.35, 2.55], "Si": [2.48, 2.73, 2.74, 2.78, 2.79, 2.84, 2.86]}, "next_atom_beyond_those_A": 3.66, "Voronoi_volume_A3": 15.7, "from_the_nearest_Co_site_A": 2.26}, "antisites": ["Ge on Si, 6.0 Å from the empty site"], "atoms_between_sites": ["Si"], "element_of_the_empty_site": "Co", "emptiest_Co_site_before_it_was_emptied": {"height_A": 1.31, "neighbours_A": {"Si": [2.29, 2.31, 2.32, 2.34, 2.35, 2.39, 2.47], "Co": [2.54, 2.62, 2.64, 2.73, 2.73]}, "next_atom_beyond_those_A": 3.49, "Voronoi_volume_A3": 10.9}, "nearest_atom_to_that_site_now_A": 2.16, "Ge_to_that_A": 5.91, "host_atoms_well_off_their_sites": 1, "over_the_lowest_form_eV": {"r²SCAN": 0.0}}, {"form": "B", "Ge": {"height_A": 0.03, "neighbours_A": {"Co": [2.36, 2.36, 2.56], "Si": [2.46, 2.73, 2.75, 2.78, 2.8, 2.82, 2.83]}, "next_atom_beyond_those_A": 3.69, "Voronoi_volume_A3": 15.6, "from_the_nearest_Co_site_A": 2.26}, "antisites": ["Ge on Si, 2.3 Å from the empty site"], "atoms_between_sites": ["Si"], "element_of_the_empty_site": "Co", "emptiest_Co_site_before_it_was_emptied": {"height_A": 1.31, "neighbours_A": {"Si": [2.29, 2.31, 2.32, 2.34, 2.35, 2.39, 2.47], "Co": [2.54, 2.62, 2.64, 2.73, 2.73]}, "next_atom_beyond_those_A": 3.49, "Voronoi_volume_A3": 10.9}, "nearest_atom_to_that_site_now_A": 2.15, "Ge_to_that_A": 5.65, "host_atoms_well_off_their_sites": 1, "over_the_lowest_form_eV": {"r²SCAN": 0.01}}, {"form": "C", "Ge": {"height_A": 0.04, "neighbours_A": {"Co": [2.3, 2.31], "Si": [2.38, 2.39, 2.42, 2.46]}, "next_atom_beyond_those_A": 3.08, "Voronoi_volume_A3": 13.8, "from_the_nearest_Co_site_A": 1.44}, "emptiest_Co_site_before_it_was_emptied": {"height_A": 1.31, "neighbours_A": {"Si": [2.29, 2.31, 2.32, 2.34, 2.35, 2.39, 2.47], "Co": [2.54, 2.62, 2.64, 2.73, 2.73]}, "next_atom_beyond_those_A": 3.49, "Voronoi_volume_A3": 10.9}, "nearest_atom_to_that_site_now_A": 2.12, "Ge_to_that_A": 6.02, "over_the_lowest_form_eV": {"r²SCAN": 0.14}}, {"form": "D", "Ge": {"height_A": 0.02, "neighbours_A": {"Co": [2.52], "Si": [2.56, 2.56, 2.63, 2.64, 2.64, 2.69, 2.69, 2.81, 2.92]}, "next_atom_beyond_those_A": 3.56, "Voronoi_volume_A3": 15.1, "from_the_nearest_Co_site_A": 0.12, "moment_muB": 0.0}, "emptiest_Co_site_before_it_was_emptied": {"height_A": 1.31, "neighbours_A": {"Si": [2.29, 2.31, 2.32, 2.34, 2.35, 2.39, 2.47], "Co": [2.54, 2.62, 2.64, 2.73, 2.73]}, "next_atom_beyond_those_A": 3.49, "Voronoi_volume_A3": 10.9}, "nearest_atom_to_that_site_now_A": 2.11, "Ge_to_that_A": 6.07, "over_the_lowest_form_eV": {"r²SCAN": 0.21}}, {"form": "E", "Ge": {"height_A": 0.01, "neighbours_A": {"Si": [2.55, 2.6, 2.6, 2.62, 2.63, 2.63, 2.69, 2.82, 2.83]}, "next_atom_beyond_those_A": 3.64, "Voronoi_volume_A3": 15.9, "from_the_nearest_Co_site_A": 0.12, "moment_muB": -0.0}, "antisites": ["Co on Si, 4.4 Å from the empty site"], "atoms_between_sites": ["Si"], "element_of_the_empty_site": "Co", "emptiest_Co_site_before_it_was_emptied": {"height_A": 1.31, "neighbours_A": {"Si": [2.29, 2.31, 2.32, 2.34, 2.35, 2.39, 2.47], "Co": [2.54, 2.62, 2.64, 2.73, 2.73]}, "next_atom_beyond_those_A": 3.49, "Voronoi_volume_A3": 10.9}, "nearest_atom_to_that_site_now_A": 2.22, "Ge_to_that_A": 2.77, "host_atoms_well_off_their_sites": 2, "over_the_lowest_form_eV": {"r²SCAN": 1.98}}, {"form": "F", "Ge": {"height_A": 0.05, "neighbours_A": {"Co": [2.5], "Si": [2.52, 2.53, 2.62, 2.62, 2.71, 2.71, 2.76, 2.88, 2.92]}, "next_atom_beyond_those_A": 3.87, "Voronoi_volume_A3": 15.2, "from_the_nearest_Co_site_A": 0.19, "moment_muB": -0.0}, "emptiest_Co_site_before_it_was_emptied": {"height_A": 0.03, "neighbours_A": {"Si": [2.37, 2.4, 2.43, 2.45, 2.46, 2.49, 2.52, 2.56, 2.58], "Co": [2.73]}, "next_atom_beyond_those_A": 3.63, "Voronoi_volume_A3": 12.2}, "nearest_atom_to_that_site_now_A": 2.36, "Ge_to_that_A": 3.44, "over_the_lowest_form_eV": {"r²SCAN": 2.07}}, {"form": "G", "Ge": {"height_A": 0.01, "neighbours_A": {"Co": [2.48], "Si": [2.49, 2.5, 2.64, 2.64, 2.68, 2.79, 2.79, 2.85, 2.91]}, "next_atom_beyond_those_A": 3.85, "Voronoi_volume_A3": 15.4, "from_the_nearest_Co_site_A": 0.23, "moment_muB": -0.0}, "emptiest_Co_site_before_it_was_emptied": {"height_A": 0.07, "neighbours_A": {"Si": [2.4, 2.42, 2.42, 2.43, 2.44, 2.46, 2.53, 2.55, 2.64], "Co": [2.73]}, "next_atom_beyond_those_A": 3.63, "Voronoi_volume_A3": 12.2}, "nearest_atom_to_that_site_now_A": 2.34, "Ge_to_that_A": 3.42, "over_the_lowest_form_eV": {"r²SCAN": 2.1}}], "main_hops": [{"hop": 1, "between_forms": ["F", "G"], "atoms_that_move_A": [["Ge", 3.23]], "Ge_at_the_top": {"height_A": 0.13, "neighbours_A": {"Co": [2.16], "Si": [2.19, 2.36, 2.65, 2.67]}, "next_atom_beyond_those_A": 3.12, "Voronoi_volume_A3": 17.1, "moment_muB": -0.0}, "top_over_its_two_ends_eV": {"r²SCAN": [1.13, 1.11]}, "top_over_the_lowest_form_eV": {"r²SCAN": 3.21}}, {"hop": 2, "between_forms": ["C", "B"], "atoms_that_move_A": [["Ge", 4.83], ["Si", 2.44]], "Ge_at_the_top": {"height_A": 0.06, "neighbours_A": {"Si": [2.22, 2.24, 2.39, 2.4, 2.61, 2.64, 2.64], "Co": [2.38, 2.39, 2.41, 2.47]}, "next_atom_beyond_those_A": 3.76, "Voronoi_volume_A3": 10.6}, "top_over_its_two_ends_eV": {"r²SCAN": [3.66, 3.79]}, "top_over_the_lowest_form_eV": {"r²SCAN": 3.8}}, {"hop": 3, "between_forms": ["D", "E"], "atoms_that_move_A": [["Co", 2.6], ["Co", 2.3], ["Si", 1.82]], "Co_at_the_top": {"height_A": 1.92, "neighbours_A": {"Si": [2.17, 2.19, 2.28, 2.39, 2.47, 2.56], "Co": [2.43]}, "next_atom_beyond_those_A": 2.79, "Voronoi_volume_A3": 12.9}, "top_over_its_two_ends_eV": {"r²SCAN": [3.69, 1.92]}, "top_over_the_lowest_form_eV": {"r²SCAN": 3.9}}], "lowest_route_along_[1-10]": {"hops_in_a_repeat": 13, "repeat_A": {"[1-10]": 7.52, "[33-2]": 0.0}, "highest_hop": 1, "migration_barrier_eV": {"r²SCAN": 3.21, "PBEsol": 3.06, "RPBE": 2.92}}, "lowest_route_along_[33-2]": {"hops_in_a_repeat": 22, "repeat_A": {"[1-10]": 1.88, "[33-2]": 6.23}, "highest_hop": 3, "migration_barrier_eV": {"r²SCAN": 3.9, "PBEsol": 3.58, "RPBE": 3.34}}}], "result": {"in the perfect crystal": {"migration_barrier_eV": {"r²SCAN": 2.3, "PBEsol": 2.16, "RPBE": 1.88}}, "along [1-10]": {"migration_barrier_eV": {"r²SCAN": 3.21, "PBEsol": 3.06, "RPBE": 2.92}}, "along [33-2]": {"migration_barrier_eV": {"r²SCAN": 3.9, "PBEsol": 3.58, "RPBE": 3.34}}, "segregation_energy_eV_negative_if_bound": {"r²SCAN": -1.62, "PBEsol": -1.44, "RPBE": -1.46}, "easiest_top_over_the_lowest_state_in_the_perfect_crystal_eV": {"r²SCAN": 1.59, "PBEsol": 1.61, "RPBE": 1.46}, "easiest_direction_less_the_perfect_crystal_eV": {"r²SCAN": 0.91, "PBEsol": 0.9, "RPBE": 1.04}, "agreement": "The methods agree on the sign. In r²SCAN, PBEsol and RPBE the migration barrier is higher along the boundary. They span 0.14 eV, or 13% of the largest.", "with_the_segregation_energy_counted": {"about": "That difference plus the segregation energy is the change in the activation energy of the flux that this defect carries, while it's dilute and in equilibrium with the perfect crystal. A strongly bound one soon fills its sites, and then gains less. Another defect may carry more.", "easiest_direction_less_the_perfect_crystal_eV": {"r²SCAN": -0.71, "PBEsol": -0.55, "RPBE": -0.42}, "agreement": "The methods agree on the sign. In r²SCAN, PBEsol and RPBE that flux has a lower activation energy along the boundary. They span 0.29 eV, or 41% of the largest."}, "log10_rates": {"about": "The common logarithm of (kT/h) exp(−E/kT), per second, with that migration barrier as E. The prefactor is assumed, and entropies and correlation are left out, so it may be off by a few powers of ten. It's for a defect that is already there.", "at_100_C": {"easiest direction": {"r²SCAN": -30.5, "PBEsol": -28.4, "RPBE": -26.5, "spread": 4.0}, "perfect crystal": {"r²SCAN": -18.2, "PBEsol": -16.3, "RPBE": -12.5, "spread": 5.7}}, "at_400_C": {"easiest direction": {"r²SCAN": -10.9, "PBEsol": -9.8, "RPBE": -8.7, "spread": 2.2}, "perfect crystal": {"r²SCAN": -4.1, "PBEsol": -3.0, "RPBE": -0.9, "spread": 3.2}}}}, "structures": {"of": "Ge in place of Co, with one Co vacancy, at the boundary, relaxed in r²SCAN", "cell_A": [[9.3966, 6.233, 0.0], [-5.638, 6.233, 0.0], [0.0, 0.0, 24.167]], "boundary_at_z_A": 12.08, "symbols": "Si Si Si Si Si Si Si Si Si Si Si Si Si Si Si Si Si Si Si Si Co Co Co Co Co Co Si Si Si Si Si Si Si Si Si Si Si Si Si Si Si Si Si Si Si Si Si Si Si Si Si Si Si Si Si Si Si Si Si Si Si Si Si Si Si Si Si Si Si Si Si Si Si Si Si Si Si Si Si Si Si Si Si Si Si Si Si Si Si Si Si Si Si Si Si Si Si Si Si Si Si Si Si Si Si Si Si Si Si Si Si Si Si Si Si Si Si Si Si Si Si Si Si Si Si Si Co Co Co Co Co Co Co Co Co Co Co Co Co Co Co Co Co Co Co Co Co Co Co Co Co Co Co Co Co Co Co Co Co Co Co Co Co Co Co Co Co Co Co Co Co Co Co Co Co Co Co Co Ge", "lowest_form_A": [[5.77, 3.02, 0.04], [1.75, 3.0, 0.04], [3.74, 4.72, 1.1], [7.53, 4.78, 1.14], [3.75, 0.21, 1.38], [7.53, 0.15, 1.49], [1.9, 6.19, 22.57], [3.75, 0.09, 22.69], [7.52, 4.69, 23.04], [3.75, 4.53, 23.04], [7.65, 9.26, 0.04], [3.63, 9.23, 0.04], [5.62, 10.95, 1.1], [9.41, 11.02, 1.14], [5.63, 6.44, 1.38], [9.41, 6.39, 1.49], [3.78, 12.42, 22.57], [5.63, 6.33, 22.69], [9.4, 10.92, 23.04], [5.63, 10.76, 23.04], [7.51, 2.23, 22.85], [1.81, 0.6, 24.09], [5.7, 0.65, 24.14], [9.39, 8.46, 22.85], [3.69, 6.83, 24.09], [7.58, 6.89, 24.14], [5.64, 1.79, 2.28], [1.88, 1.76, 2.29], [3.77, 3.47, 3.26], [7.51, 3.48, 3.28], [1.87, 5.18, 4.05], [5.64, 5.19, 4.05], [1.88, 0.63, 4.72], [5.63, 0.63, 4.72], [3.76, 2.3, 5.54], [7.52, 2.31, 5.55], [1.88, 4.02, 6.43], [5.64, 4.01, 6.41], [3.74, 5.71, 7.22], [7.53, 5.72, 7.23], [7.51, 1.16, 7.94], [3.76, 1.15, 7.93], [1.87, 2.84, 8.72], [5.63, 2.84, 8.71], [7.54, 4.53, 9.62], [3.74, 4.5, 9.56], [7.52, -0.09, 10.54], [5.62, 6.31, 10.3], [1.86, 1.57, 10.9], [5.64, 1.54, 10.91], [5.64, 4.77, 12.04], [7.41, 3.21, 12.05], [5.65, 1.5, 13.18], [1.86, 1.54, 13.18], [5.64, 6.28, 13.79], [1.9, 6.1, 13.53], [3.75, 4.42, 14.56], [7.55, 4.48, 14.47], [5.64, 2.78, 15.38], [1.87, 2.78, 15.38], [7.52, 1.09, 16.13], [3.76, 1.08, 16.15], [7.53, 5.64, 16.86], [3.75, 5.63, 16.89], [5.64, 3.93, 17.68], [1.88, 3.94, 17.65], [7.52, 2.21, 18.53], [3.76, 2.2, 18.54], [5.65, 0.53, 19.34], [1.87, 0.53, 19.34], [1.87, 5.07, 20.05], [5.65, 5.07, 20.05], [7.51, 3.39, 20.77], [3.76, 3.35, 20.84], [1.95, 1.63, 21.77], [5.56, 1.65, 21.79], [7.52, 8.03, 2.28], [3.76, 8.0, 2.29], [5.65, 9.72, 3.27], [9.38, 9.71, 3.28], [3.76, 11.41, 4.05], [7.52, 11.42, 4.06], [3.76, 6.86, 4.73], [7.51, 6.87, 4.72], [5.64, 8.54, 5.54], [9.4, 8.54, 5.55], [3.76, 10.27, 6.43], [7.52, 10.27, 6.45], [5.65, 11.94, 7.26], [9.39, 11.93, 7.27], [9.4, 7.4, 7.93], [5.64, 7.41, 7.9], [3.75, 9.1, 8.71], [7.53, 9.1, 8.72], [9.4, 10.78, 9.75], [5.63, 10.82, 9.74], [9.39, 6.15, 10.56], [7.52, 12.35, 10.6], [3.75, 7.9, 10.91], [7.52, 7.9, 10.91], [5.61, 9.5, 12.05], [9.42, 9.45, 12.05], [7.52, 7.88, 13.17], [3.76, 7.86, 13.17], [7.52, 12.32, 13.5], [3.75, 12.35, 13.53], [5.63, 10.78, 14.34], [9.4, 10.75, 14.33], [7.53, 9.04, 15.38], [3.76, 9.04, 15.38], [9.4, 7.33, 16.14], [5.64, 7.35, 16.18], [9.39, 11.86, 16.82], [5.65, 11.86, 16.84], [7.51, 10.19, 17.64], [3.77, 10.19, 17.65], [9.4, 8.45, 18.53], [5.64, 8.44, 18.54], [7.52, 6.76, 19.34], [3.75, 6.76, 19.34], [3.76, 11.3, 20.05], [7.53, 11.3, 20.05], [9.39, 9.63, 20.76], [5.64, 9.59, 20.83], [3.83, 7.86, 21.77], [7.44, 7.88, 21.79], [5.64, 4.11, 2.03], [1.87, 4.04, 2.05], [3.76, 1.2, 3.44], [7.52, 1.2, 3.48], [3.76, 4.6, 5.24], [7.52, 4.61, 5.24], [1.88, 1.73, 6.73], [5.64, 1.72, 6.73], [5.64, 5.13, 8.44], [1.87, 5.13, 8.5], [7.5, 2.27, 9.97], [3.76, 2.22, 9.95], [7.61, 5.79, 12.03], [3.67, 5.79, 11.99], [3.76, 2.17, 14.14], [7.51, 2.23, 14.12], [5.64, 5.07, 15.64], [1.88, 5.08, 15.58], [5.64, 1.64, 17.35], [1.88, 1.64, 17.35], [7.53, 4.52, 18.83], [3.76, 4.5, 18.88], [3.76, 1.07, 20.6], [7.52, 1.08, 20.6], [1.85, 3.91, 22.08], [5.66, 3.96, 22.1], [7.52, 10.34, 2.03], [3.75, 10.28, 2.05], [5.64, 7.43, 3.45], [9.4, 7.44, 3.48], [5.64, 10.85, 5.25], [9.39, 10.85, 5.26], [3.75, 7.97, 6.74], [7.52, 7.97, 6.73], [7.52, 11.38, 8.54], [3.77, 11.39, 8.51], [9.4, 8.49, 9.96], [5.64, 8.54, 9.95], [9.4, 11.82, 12.04], [5.63, 11.88, 12.04], [5.64, 8.5, 14.14], [9.4, 8.46, 14.13], [7.52, 11.31, 15.55], [3.78, 11.33, 15.58], [7.52, 7.89, 17.34], [3.76, 7.89, 17.34], [9.4, 10.75, 18.82], [5.64, 10.74, 18.86], [5.64, 7.3, 20.6], [9.4, 7.32, 20.6], [3.73, 10.14, 22.08], [7.54, 10.2, 22.1], [3.68, 3.24, 12.05]], "top_of_the_easiest_route_A": [[5.77, 3.02, 0.04], [1.75, 3.0, 0.04], [3.74, 4.72, 1.1], [7.53, 4.78, 1.14], [3.75, 0.21, 1.38], [7.53, 0.15, 1.49], [1.9, 6.19, 22.57], [3.75, 0.09, 22.69], [7.52, 4.69, 23.04], [3.75, 4.53, 23.04], [7.65, 9.26, 0.04], [3.63, 9.23, 0.04], [5.62, 10.95, 1.1], [9.41, 11.02, 1.14], [5.63, 6.44, 1.38], [9.41, 6.39, 1.49], [3.78, 12.42, 22.57], [5.63, 6.33, 22.69], [9.4, 10.92, 23.04], [5.63, 10.76, 23.04], [7.51, 2.23, 22.85], [1.81, 0.6, 24.09], [5.7, 0.65, 24.14], [9.39, 8.46, 22.85], [3.69, 6.83, 24.09], [7.58, 6.89, 24.14], [5.63, 1.8, 2.27], [1.88, 1.77, 2.28], [3.77, 3.48, 3.25], [7.5, 3.47, 3.25], [1.87, 5.19, 4.03], [5.63, 5.2, 4.02], [1.89, 0.64, 4.7], [5.63, 0.65, 4.72], [3.76, 2.32, 5.52], [7.5, 2.32, 5.52], [1.88, 4.05, 6.4], [5.63, 4.04, 6.38], [3.73, 5.72, 7.2], [7.5, 5.74, 7.15], [7.51, 1.17, 7.91], [3.75, 1.2, 7.94], [1.88, 2.88, 8.66], [5.6, 2.88, 8.7], [7.46, 4.55, 9.45], [3.81, 4.61, 9.64], [7.46, 0.06, 10.48], [5.66, 6.17, 10.47], [1.87, 1.47, 10.96], [5.6, 1.72, 10.95], [3.68, 3.3, 12.12], [7.72, 3.12, 12.08], [5.64, 1.58, 13.19], [1.89, 1.5, 13.22], [5.65, 6.14, 13.62], [1.87, 6.11, 13.55], [3.76, 4.51, 14.4], [7.53, 4.45, 14.6], [5.63, 2.79, 15.4], [1.9, 2.83, 15.4], [7.52, 1.1, 16.16], [3.76, 1.11, 16.17], [7.48, 5.66, 16.93], [3.75, 5.62, 16.87], [5.63, 3.95, 17.68], [1.89, 3.97, 17.66], [7.52, 2.21, 18.55], [3.78, 2.21, 18.56], [5.65, 0.54, 19.35], [1.88, 0.54, 19.36], [1.88, 5.07, 20.06], [5.64, 5.07, 20.08], [7.51, 3.38, 20.79], [3.76, 3.36, 20.84], [1.96, 1.63, 21.78], [5.56, 1.65, 21.8], [7.52, 8.03, 2.27], [3.76, 8.0, 2.28], [5.65, 9.71, 3.24], [9.38, 9.72, 3.27], [3.76, 11.43, 4.01], [7.53, 11.43, 4.03], [3.76, 6.86, 4.68], [7.51, 6.88, 4.71], [5.64, 8.54, 5.51], [9.4, 8.56, 5.52], [3.76, 10.26, 6.33], [7.51, 10.28, 6.39], [5.65, 11.97, 7.16], [9.41, 11.97, 7.2], [9.4, 7.46, 7.87], [5.64, 7.4, 7.9], [3.76, 9.03, 8.56], [7.53, 9.12, 8.71], [9.34, 10.87, 9.64], [5.69, 10.78, 9.46], [9.36, 6.38, 10.17], [7.53, 12.46, 10.47], [3.77, 7.73, 10.9], [7.55, 7.83, 10.93], [5.41, 9.36, 12.08], [9.5, 9.58, 12.12], [7.5, 7.74, 13.19], [3.76, 7.72, 13.21], [7.54, 12.39, 13.63], [3.74, 12.58, 14.09], [5.63, 10.71, 14.61], [9.39, 10.78, 14.42], [7.51, 9.05, 15.4], [3.76, 9.02, 15.43], [9.4, 7.39, 16.29], [5.63, 7.33, 16.16], [9.41, 11.88, 16.85], [5.67, 11.88, 16.96], [7.51, 10.2, 17.69], [3.76, 10.14, 17.76], [9.39, 8.47, 18.57], [5.63, 8.44, 18.57], [7.52, 6.77, 19.36], [3.75, 6.76, 19.36], [3.75, 11.31, 20.08], [7.54, 11.31, 20.08], [9.39, 9.64, 20.78], [5.65, 9.58, 20.86], [3.83, 7.86, 21.78], [7.44, 7.88, 21.8], [5.64, 4.1, 2.02], [1.87, 4.04, 2.04], [3.76, 1.2, 3.44], [7.51, 1.2, 3.46], [3.75, 4.62, 5.22], [7.5, 4.62, 5.2], [1.88, 1.75, 6.71], [5.63, 1.75, 6.74], [5.6, 5.16, 8.42], [1.87, 5.17, 8.49], [7.5, 2.3, 9.96], [3.7, 2.33, 10.0], [1.89, 4.05, 10.81], [3.83, 5.64, 12.08], [3.75, 2.23, 14.14], [7.53, 2.23, 14.14], [5.63, 5.08, 15.61], [1.89, 5.1, 15.58], [5.65, 1.66, 17.36], [1.89, 1.68, 17.38], [7.5, 4.52, 18.88], [3.76, 4.51, 18.88], [3.76, 1.08, 20.61], [7.52, 1.07, 20.61], [1.85, 3.91, 22.09], [5.66, 3.96, 22.11], [7.52, 10.34, 2.02], [3.75, 10.27, 2.04], [5.64, 7.44, 3.43], [9.4, 7.44, 3.47], [5.64, 10.85, 5.2], [9.4, 10.86, 5.23], [3.75, 7.95, 6.67], [7.52, 8.0, 6.73], [7.54, 11.42, 8.44], [3.75, 11.39, 8.36], [9.44, 8.65, 9.99], [5.66, 8.5, 9.96], [3.77, 10.09, 10.53], [9.36, 11.93, 12.04], [5.63, 8.49, 14.14], [9.39, 8.52, 14.15], [7.53, 11.32, 15.62], [3.76, 11.3, 15.79], [7.5, 7.91, 17.37], [3.76, 7.87, 17.37], [9.4, 10.76, 18.84], [5.65, 10.74, 18.92], [5.64, 7.3, 20.62], [9.4, 7.32, 20.6], [3.73, 10.14, 22.1], [7.54, 10.2, 22.11], [9.4, 5.2, 12.22]]}, "notes_on_the_results": {"doubts": ["For Ge in place of Co, with one Co vacancy, at the boundary: its lowest form has an atom on another element's site, and might come apart. Such forms weren't sought systematically, so other cells may have one that was missed. In r²SCAN, at the relaxations' settings, it lies 0.14 eV under the lowest relaxed form with none, from which its barriers would be that much lower. The relaxed hops of its routes don't pass that form, so its barriers assume equilibrium between the forms, and leaving it may take more.", "For Ge in place of Co, with one Co vacancy, at the boundary: its route along [33-2] passes a form with an atom on another element's site, and such routes weren't sought systematically.", "For Ge in place of Co, with one Co vacancy, at the boundary: its highest hop along [33-2] moves 3 atoms at once, by 6.7 Å in all, in a cell only 8.4 Å wide, so its barrier may depend on that width.", "For Ge in place of Co, with one Co vacancy, in the perfect crystal: its lowest form has an atom on another element's site, and might come apart. Such forms weren't sought systematically, so other cells may have one that was missed. In r²SCAN, at the relaxations' settings, it lies 0.16 eV under the lowest relaxed form with none, from which its barriers would be that much lower.", "For Ge in place of Co, with one Co vacancy, in the perfect crystal: its route in any direction passes a form with an atom on another element's site, and such routes weren't sought systematically."]}, "run_times": ["search for forms and paths on the learned potential PET-MAD, 2 runs (95 to 179 atoms): 32 to 26,809 s each on 16 vCPUs (AMD EPYC 9755).", "force constants on the learned potential PET-MAD, from which DFT's optimiser starts, 14 runs (95 to 179 atoms): 48 to 1,110 s each on 8 vCPUs (AMD EPYC 9755).", "r²SCAN relaxations of forms, paths and saddles in the DFT code, 16 runs (95 to 179 atoms): 11 to 231 s each on one H100.", "search for forms and paths on the learned potential PET-MAD, 14 runs (95 to 179 atoms): 2 to 4,382 s each on 8 vCPUs (AMD EPYC 9755).", "r²SCAN single point, with a search for lower electronic states, in the DFT code, 14 runs (95 to 324 atoms): 35 to 93 s each on one H100.", "PBEsol stresses of the perfect crystal, for its lattice, in the DFT code (3 atoms): 6 s on 16 vCPUs (AMD EPYC).", "PBEsol single point, with a search for lower electronic states, in the DFT code, 5 runs (179 to 180 atoms): 23 to 27 s each on one H100.", "RPBE stresses of the perfect crystal, for its lattice, in the DFT code (3 atoms): 6 s on 16 vCPUs (AMD EPYC).", "RPBE single point, with a search for lower electronic states, in the DFT code, 4 runs (179 atoms): 23 to 27 s each on one H100.", "RPBE single point, with a search for lower electronic states, in the DFT code (180 atoms): 26 s on one H200.", "r²SCAN relaxations of forms, paths and saddles in the DFT code, 6 runs (95 atoms): 245 to 856 s each on 8 vCPUs (AMD EPYC 9755).", "r²SCAN single point, with a search for lower electronic states, in the DFT code, 8 runs (95 to 96 atoms): 340 to 969 s each on 8 vCPUs (AMD EPYC, AMD EPYC 9755).", "r²SCAN single point, with a search for lower electronic states, in the DFT code, in which at least one calculation stopped for want of memory (95 atoms): 998 s on 8 vCPUs (AMD EPYC 9755).", "PBEsol single point, with a search for lower electronic states, in the DFT code, 4 runs (95 to 96 atoms): 149 to 274 s each on 8 vCPUs (AMD EPYC, AMD EPYC 9755).", "RPBE single point, with a search for lower electronic states, in the DFT code, 4 runs (95 to 96 atoms): 137 to 376 s each on 8 vCPUs (AMD EPYC, AMD EPYC 9755).", "r²SCAN relaxation (95 atoms): 85 s on 8 vCPUs (AMD EPYC 9755).", "r²SCAN relaxation (323 atoms): 13 s on one H100."]}